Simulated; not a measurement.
{"material": "amorphous Fe₅₃Co₃₁B₁₆", "nominal_atomic_percent": {"B": 16.0, "Co": 31.0, "Fe": 53.0}, "how_its_cells_were_made": "The learned potential PET-OMat-S 1.0 cooled 4 melts of about 100 atoms (starting temperature 2600 to 2800 K) at 72 to 76 K/ps, with its pressure corrected to DFT's, to 45% of their starting temperature, and then to 300 K in a few ps. VASP, in r²SCAN at one k-point, with collinear spin from a ferromagnetic start, then relaxed each glass's atoms and volume at 0 K. So fast a quench leaves more disorder than a real glass has, and the composition may really crystallise or unmix.", "cell": "Number 1 of 4. One cell's values scatter about the glass's.", "atoms_in_the_cell": {"B": 16, "Co": 30, "Fe": 52}, "structure": {"method": "A learned potential's quench, relaxed in r²SCAN by VASP.", "cubic_cell_side_angstrom": 10.12, "positions_angstrom": {"B": [[9.76, 2.77, 3.81], [7.52, 8.43, 3.9], [5.06, 5.39, 3.62], [3.42, 9.22, 8.53], [1.69, 2.56, 5.71], [3.11, 6.98, 5.66], [7.9, 1.18, 6.57], [9.86, 5.73, 5.28], [0.27, 6.75, 1.72], [3.32, 6.06, 1.03], [6.21, 6.06, 6.47], [7.4, 4.73, 0.95], [5.47, 3.1, 6.71], [7.34, 2.0, 9.87], [10.03, 9.91, 9.26], [2.27, 4.05, 6.38]], "Co": [[2.27, 0.62, 5.82], [5.35, 9.45, 8.91], [0.99, 4.1, 4.55], [6.12, 4.61, 7.89], [3.76, 2.82, 5.7], [3.23, 5.09, 4.51], [6.14, 0.63, 0.57], [1.87, 2.35, 7.75], [7.83, 6.44, 4.41], [9.43, 7.97, 0.28], [1.59, 6.53, 0.08], [5.98, 1.44, 5.6], [8.24, 7.9, 8.17], [3.74, 6.76, 2.8], [6.83, 2.65, 1.77], [9.68, 5.58, 3.19], [9.49, 5.3, 0.69], [8.16, 9.98, 4.93], [1.22, 1.3, 9.93], [1.7, 0.03, 7.97], [4.44, 9.41, 2.12], [7.94, 6.72, 1.84], [7.69, 3.15, 6.74], [6.09, 4.48, 5.33], [0.47, 8.01, 8.18], [2.11, 4.74, 8.39], [4.22, 0.91, 7.26], [5.66, 9.26, 4.68], [0.3, 9.89, 1.55], [6.62, 9.79, 7.06]], "Fe": [[7.11, 7.89, 6.03], [1.89, 8.08, 2.08], [8.19, 5.66, 6.92], [7.87, 10.01, 9.22], [2.47, 0.65, 1.9], [9.3, 1.73, 8.27], [5.23, 3.04, 3.74], [4.1, 5.44, 9.37], [4.3, 4.44, 1.94], [0.79, 2.62, 1.86], [9.36, 9.75, 7.01], [8.65, 4.21, 4.89], [1.73, 8.45, 6.24], [1.75, 5.16, 2.16], [9.76, 1.83, 5.69], [0.55, 9.5, 4.46], [4.01, 0.88, 4.13], [0.48, 3.57, 9.65], [7.58, 2.38, 4.2], [8.85, 3.64, 2.19], [4.0, 7.94, 0.22], [6.65, 8.18, 0.27], [3.18, 8.73, 4.22], [5.62, 6.09, 1.0], [9.08, 0.99, 3.03], [4.04, 3.15, 8.28], [3.65, 0.93, 9.68], [6.88, 4.79, 2.97], [4.28, 8.69, 6.55], [5.72, 3.56, 10.03], [5.91, 7.64, 2.9], [6.31, 0.65, 3.09], [10.02, 5.85, 8.59], [2.84, 7.23, 8.1], [0.04, 3.89, 7.01], [8.18, 3.79, 9.11], [5.69, 7.19, 8.14], [9.44, 8.1, 3.09], [1.81, 9.0, 9.97], [7.53, 6.07, 9.48], [4.52, 1.9, 1.7], [6.28, 1.8, 8.2], [9.07, 1.49, 0.62], [1.44, 5.97, 6.43], [5.04, 6.83, 5.06], [1.41, 6.88, 4.15], [4.07, 5.32, 6.78], [7.87, 9.42, 1.85], [9.55, 7.69, 5.78], [2.84, 3.2, 0.35], [2.86, 3.04, 3.14], [1.35, 1.5, 3.9]]}}, "density": {"method": "The volume that VASP's r²SCAN gave after the learned potential's quench.", "known_error": "Against 31 measured amorphous metals it was 3% high on average, and its root-mean-square error in a change was 9%.", "g_per_cm3": 7.76}}